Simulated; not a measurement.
{"material": "amorphous Sc₀.₆Mg₀.₄O₁.₃ on 4H-SiC", "family": "amorphous insulators on GaN and silicon carbide", "design": {"channel": "4H-SiC", "host": "Sc", "guest": "Mg", "share": 0.4, "nitrogen": 0}, "what": "one cell of amorphous Sc₀.₆Mg₀.₄O₁.₃", "formula": "Mg20Sc30O65", "method": "Quenched from the melt with the learned potential PET-MAD, which also gave the vibrations, and relaxed with its cell in r²SCAN (our DFT code). The gap with vibrations is from one snapshot, so its difference from the gap at rest is noisy. A gap is at Γ. It passes over one filled level for every 20 anions, and up to as many empty ones that are spread over fewer than ten atoms. The optical permittivity is from r²SCAN in VASP.", "check_against_measurements": {"summary": "Barriers for holes were compared with 18 photoemission values from three groups, mostly of simple oxides on GaN. A change of insulator within one group's values was 0.63 eV off, against 1.03 eV for predicting no change, but among the metal oxides alone it was hardly better than predicting no change. Barriers for electrons failed the same check (1.6 eV off, no better than no change), and oxynitrides, the interface's own dipole and the other properties are unchecked.", "properties": {"barrier for holes": {"bar": "missed, with an error in a change of 0.63 eV, where 0.5 was allowed and predicting no change gives 1.03", "least_change_taken_as_resolved": "0.65 eV"}}, "failed": {"barrier for electrons": "an error in a change of 1.63 eV, against a bar of 0.50 and 1.60 for predicting no change"}}, "known_limit": "Against 12 measured cases on GaN and SiC, ten of this method's conduction edges were within about 0.8 eV, as often high as low. MgO's was about 3 eV too low, and that of an oxide of Al and Ti 1.5 eV too high. So a change in the barrier for electrons between insulators was no better than predicting none.", "caveats": ["By our own rule, a cell is partly crystallised if its cations' strongest Bragg peak is over half a perfect crystal's. Glassy ones have 0.15 to 0.4 of it, and some lie between.", "The hybrid's gaps of these glasses can miss those of real films by about 2 eV either way. Silica's is 9.9 eV against a measured 8.9 (Afanas'ev and Stesmans, 2000), and MgO's barriers on GaN are 2.3 eV for holes and 0.1 for electrons, against a measured 1.2 and 2.8 (Supardan and colleagues, 2019)."], "quench_ps": 13.8, "partly_crystallised": false, "density_g_cm3": 3.405, "optical_permittivity_zz": 3.733, "gap_ev": {"r2scan": 4.262, "hse06": 5.325, "dielectric_dependent_pbe0": 6.232, "dielectric_dependent_pbe0_with_vibrations": 5.836}, "cations": {"Mg": {"anions_around": 4.95, "median_bond_angstrom": 2.06}, "Sc": {"anions_around": 5.6, "median_bond_angstrom": 2.094}}, "largest_force_left_ev_angstrom": 0.037, "structure_from_learned_potential": {"lattice_angstrom": [[11.159, 0.0, 0.0], [0.0, 11.159, 0.0], [0.0, 0.0, 11.159]], "sites_fractional": [["O", 0.7033, 0.7922, 0.0384], ["O", 0.4014, 0.4466, 0.8788], ["O", 0.9367, 0.786, 0.8697], ["O", 0.3866, 0.7193, 0.8439], ["Mg", 0.6009, 0.9711, 0.7313], ["O", 0.2054, 0.5236, 0.3189], ["O", 0.937, 0.4098, 0.8278], ["Mg", 0.4256, 0.6941, 0.1733], ["Sc", 0.9289, 0.2272, 0.1874], ["Mg", 0.7749, 0.7083, 0.8785], ["O", 0.0155, 0.5669, 0.6463], ["Mg", 0.7464, 0.9444, 0.1539], ["Sc", 0.9625, 0.9717, 0.2854], ["Sc", 0.4376, 0.9392, 0.2466], ["Mg", 0.2878, 0.5328, 0.4794], ["O", 0.1011, 0.8651, 0.6315], ["Mg", 0.2391, 0.6595, 0.9525], ["Sc", 0.7085, 0.5995, 0.0691], ["Mg", 0.5234, 0.4426, 0.0222], ["Mg", 0.8296, 0.9382, 0.9156], ["O", 0.9523, 0.0149, 0.7991], ["O", 0.8289, 0.0865, 0.2494], ["O", 0.9831, 0.2053, 0.658], ["O", 0.7948, 0.6046, 0.7359], ["Sc", 0.0381, 0.0388, 0.6189], ["Sc", 0.2177, 0.4624, 0.1405], ["O", 0.9478, 0.5374, 0.4017], ["O", 0.7009, 0.1367, 0.466], ["O", 0.5552, 0.6858, 0.6118], ["O", 0.5784, 0.4135, 0.7017], ["O", 0.1613, 0.8305, 0.9943], ["Mg", 0.4163, 0.3608, 0.2925], ["O", 0.2204, 0.7007, 0.4956], ["Sc", 0.0329, 0.3856, 0.6648], ["Sc", 0.0685, 0.4132, 0.371], ["O", 0.5482, 0.5715, 0.1545], ["Sc", 0.9943, 0.7743, 0.0481], ["Sc", 0.2302, 0.8987, 0.4783], ["O", 0.8375, 0.3771, 0.6104], ["O", 0.4509, 0.5071, 0.3984], ["O", 0.1672, 0.3814, 0.5311], ["O", 0.7614, 0.3109, 0.1887], ["O", 0.0472, 0.82, 0.3807], ["O", 0.3462, 0.5464, 0.6512], ["Mg", 0.0378, 0.7197, 0.5483], ["Sc", 0.5501, 0.409, 0.5134], ["O", 0.6934, 0.4986, 0.4455], ["Sc", 0.5987, 0.6017, 0.3277], ["O", 0.351, 0.0659, 0.0953], ["O", 0.9277, 0.2386, 0.999], ["Sc", 0.9036, 0.1882, 0.8283], ["Sc", 0.8542, 0.2191, 0.5187], ["Sc", 0.3525, 0.2863, 0.9581], ["Sc", 0.7198, 0.7498, 0.6405], ["O", 0.1927, 0.2803, 0.041], ["Sc", 0.9923, 0.5952, 0.8256], ["O", 0.5512, 0.2803, 0.3692], ["O", 0.108, 0.5279, 0.9896], ["O", 0.1617, 0.3568, 0.7878], ["O", 0.9272, 0.0366, 0.4833], ["Mg", 0.0675, 0.3559, 0.9424], ["Mg", 0.7644, 0.9705, 0.4467], ["O", 0.7357, 0.2396, 0.8127], ["Mg", 0.8507, 0.5436, 0.5561], ["O", 0.7022, 0.8497, 0.7999], ["O", 0.8515, 0.7231, 0.5209], ["O", 0.3682, 0.219, 0.7948], ["O", 0.4427, 0.9965, 0.4192], ["O", 0.2718, 0.6378, 0.1296], ["O", 0.5236, 0.1058, 0.6672], ["O", 0.0696, 0.104, 0.2287], ["Sc", 0.3121, 0.9334, 0.971], ["O", 0.2775, 0.8595, 0.3013], ["Mg", 0.2492, 0.2308, 0.4817], ["Sc", 0.5483, 0.7999, 0.935], ["Sc", 0.5204, 0.1409, 0.4932], ["Sc", 0.0893, 0.8749, 0.8175], ["O", 0.385, 0.3867, 0.1224], ["O", 0.3597, 0.871, 0.6093], ["Mg", 0.807, 0.4312, 0.3208], ["Sc", 0.3156, 0.3711, 0.708], ["O", 0.7217, 0.0569, 0.9936], ["Mg", 0.6789, 0.1809, 0.2827], ["O", 0.1489, 0.694, 0.7996], ["Mg", 0.3453, 0.0582, 0.7101], ["O", 0.7733, 0.592, 0.2392], ["O", 0.586, 0.038, 0.2009], ["O", 0.5377, 0.2452, 0.9775], ["Mg", 0.553, 0.2431, 0.7815], ["Sc", 0.4992, 0.8285, 0.5014], ["O", 0.6964, 0.4384, 0.9706], ["Mg", 0.9694, 0.5307, 0.1125], ["O", 0.4865, 0.9693, 0.8809], ["O", 0.5114, 0.7645, 0.3255], ["Sc", 0.5488, 0.0736, 0.0245], ["O", 0.4417, 0.8399, 0.0806], ["O", 0.2079, 0.0736, 0.5498], ["Sc", 0.4937, 0.573, 0.769], ["O", 0.8009, 0.8624, 0.3111], ["Sc", 0.2205, 0.1682, 0.1766], ["O", 0.6058, 0.633, 0.8985], ["O", 0.2309, 0.9874, 0.8235], ["O", 0.9226, 0.2953, 0.3763], ["Sc", 0.2826, 0.7177, 0.6831], ["Sc", 0.1745, 0.707, 0.2916], ["Mg", 0.7347, 0.2694, 0.0091], ["O", 0.6496, 0.9031, 0.5625], ["O", 0.8775, 0.6142, 0.9947], ["O", 0.4018, 0.2885, 0.553], ["Sc", 0.8884, 0.7081, 0.3362], ["O", 0.921, 0.9182, 0.0987], ["O", 0.0375, 0.3931, 0.19], ["O", 0.2635, 0.2696, 0.3134], ["O", 0.0174, 0.6775, 0.1979], ["Sc", 0.7553, 0.4253, 0.7836]]}, "structure_after_r2scan": {"lattice_angstrom": [[11.174, -0.159, 0.126], [-0.159, 11.473, -0.305], [0.126, -0.305, 10.945]], "sites_fractional": [["O", 0.709, 0.7982, 0.0367], ["O", 0.4033, 0.4482, 0.8776], ["O", 0.9428, 0.7741, 0.8643], ["O", 0.3878, 0.7246, 0.8531], ["Mg", 0.6317, 0.98, 0.7485], ["O", 0.2002, 0.5222, 0.3138], ["O", 0.9367, 0.425, 0.8361], ["Mg", 0.4241, 0.7178, 0.1981], ["Sc", 0.9208, 0.2242, 0.1827], ["Mg", 0.775, 0.6955, 0.8703], ["O", 0.0057, 0.5574, 0.6532], ["Mg", 0.749, 0.9275, 0.1672], ["Sc", 0.9653, 0.981, 0.292], ["Sc", 0.4307, 0.9624, 0.2388], ["Mg", 0.2798, 0.5253, 0.4781], ["O", 0.0909, 0.8736, 0.6267], ["Mg", 0.244, 0.6635, 0.9515], ["Sc", 0.7106, 0.6166, 0.0807], ["Mg", 0.5109, 0.4957, 0.0172], ["Mg", 0.8368, 0.9175, 0.9135], ["O", 0.9573, 0.0026, 0.7999], ["O", 0.8248, 0.0829, 0.2458], ["O", 0.9599, 0.1993, 0.67], ["O", 0.7531, 0.5957, 0.7204], ["Sc", 0.0299, 0.0414, 0.6177], ["Sc", 0.2244, 0.4686, 0.1343], ["O", 0.9414, 0.5375, 0.3968], ["O", 0.6972, 0.1378, 0.4665], ["O", 0.5306, 0.6996, 0.6196], ["O", 0.5745, 0.4064, 0.6971], ["O", 0.162, 0.8209, 0.9967], ["Mg", 0.4223, 0.3526, 0.284], ["O", 0.2158, 0.6935, 0.501], ["Sc", 0.025, 0.3782, 0.6659], ["Sc", 0.0577, 0.416, 0.3632], ["O", 0.5455, 0.5982, 0.1624], ["Sc", 0.9932, 0.7743, 0.0515], ["Sc", 0.2175, 0.8957, 0.4824], ["O", 0.8379, 0.3762, 0.608], ["O", 0.4455, 0.4972, 0.3963], ["O", 0.1512, 0.3752, 0.5172], ["O", 0.7552, 0.3064, 0.1893], ["O", 0.0618, 0.835, 0.3692], ["O", 0.3532, 0.5346, 0.6491], ["Mg", 0.0461, 0.7073, 0.5798], ["Sc", 0.5412, 0.4059, 0.5091], ["O", 0.6862, 0.4996, 0.4529], ["Sc", 0.5924, 0.602, 0.3381], ["O", 0.3447, 0.0559, 0.1081], ["O", 0.9244, 0.2357, 0.9932], ["Sc", 0.8719, 0.1584, 0.8397], ["Sc", 0.8519, 0.2178, 0.5149], ["Sc", 0.3718, 0.2935, 0.9657], ["Sc", 0.7093, 0.7456, 0.6325], ["O", 0.2034, 0.2868, 0.0344], ["Sc", 0.0118, 0.5924, 0.8351], ["O", 0.55, 0.2754, 0.37], ["O", 0.1159, 0.5316, 0.9821], ["O", 0.1575, 0.3506, 0.7784], ["O", 0.9209, 0.0427, 0.4776], ["Mg", 0.067, 0.3475, 0.938], ["Mg", 0.7588, 0.9755, 0.4485], ["O", 0.7299, 0.2587, 0.8199], ["Mg", 0.8462, 0.5412, 0.5583], ["O", 0.7008, 0.8314, 0.799], ["O", 0.8627, 0.7201, 0.5312], ["O", 0.3746, 0.2188, 0.7994], ["O", 0.458, 0.0036, 0.4179], ["O", 0.2806, 0.6402, 0.13], ["O", 0.5379, 0.0991, 0.676], ["O", 0.0613, 0.1133, 0.223], ["Sc", 0.3139, 0.9198, 0.9766], ["O", 0.3039, 0.8393, 0.3062], ["Mg", 0.2399, 0.2274, 0.4737], ["Sc", 0.5491, 0.797, 0.9327], ["Sc", 0.5175, 0.1467, 0.504], ["Sc", 0.0933, 0.8752, 0.8129], ["O", 0.3952, 0.4038, 0.1213], ["O", 0.3517, 0.8799, 0.6127], ["Mg", 0.7995, 0.4343, 0.3204], ["Sc", 0.3206, 0.3657, 0.7157], ["O", 0.7246, 0.0492, 0.9138], ["Mg", 0.6773, 0.1766, 0.2827], ["O", 0.1598, 0.6993, 0.7797], ["Mg", 0.3737, 0.0436, 0.7429], ["O", 0.7695, 0.5974, 0.2492], ["O", 0.5965, 0.0348, 0.1833], ["O", 0.5443, 0.2321, 0.983], ["Mg", 0.5574, 0.2455, 0.7812], ["Sc", 0.4991, 0.8488, 0.5053], ["O", 0.6876, 0.4579, 0.9809], ["Mg", 0.9726, 0.5313, 0.1062], ["O", 0.4848, 0.9633, 0.8764], ["O", 0.5298, 0.7616, 0.3477], ["Sc", 0.5664, 0.0682, 0.0085], ["O", 0.4494, 0.846, 0.087], ["O", 0.1854, 0.0695, 0.521], ["Sc", 0.5074, 0.5677, 0.7577], ["O", 0.8108, 0.8619, 0.3174], ["Sc", 0.2133, 0.17, 0.1636], ["O", 0.5927, 0.6313, 0.9108], ["O", 0.2364, 0.9841, 0.8379], ["O", 0.9144, 0.2974, 0.3698], ["Sc", 0.3122, 0.7148, 0.6784], ["Sc", 0.1778, 0.7032, 0.2921], ["Mg", 0.7185, 0.3013, 0.0135], ["O", 0.6589, 0.9034, 0.5714], ["O", 0.8797, 0.6186, 0.9963], ["O", 0.3928, 0.2792, 0.5556], ["Sc", 0.8958, 0.7119, 0.346], ["O", 0.9196, 0.919, 0.0917], ["O", 0.0336, 0.3932, 0.1757], ["O", 0.2745, 0.2596, 0.3035], ["O", 0.0192, 0.6763, 0.1978], ["Sc", 0.7611, 0.4249, 0.7806]]}, "run_times": ["r²SCAN and HSE06 on the channel's crystal in our DFT code (8 atoms): 8 s on 16 vCPUs (Intel Xeon).", "melt, quench and vibrations of the glass with PET-MAD, 6 runs (115 atoms): 2,374 to 2,617 s each on 4 vCPUs (AMD EPYC).", "r²SCAN relaxation of the glass in our DFT code, 6 runs (115 atoms): 91 to 563 s each on 16 vCPUs (AMD EPYC, Intel Xeon).", "levels of the glass in our DFT code, once with HSE06 and twice with dielectric-dependent PBE0, 6 runs (115 atoms): 310 to 725 s each on 16 vCPUs (AMD EPYC, Intel Xeon).", "melt and quench of the insulator on the channel with PET-MAD, 10 runs (288 atoms): 724 to 2,003 s each on 16 vCPUs (AMD EPYC, Intel Xeon).", "r²SCAN relaxation of the stack in our DFT code, 10 runs (384 atoms): 183 to 628 s each on 16 vCPUs (AMD EPYC, Intel Xeon)."]}